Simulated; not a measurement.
{"formula": "Mn2Ta2O7", "space_group": "C2/m", "property": "effective masses", "method": {"name": "r²SCAN+U without spin–orbit coupling or phonons, as the bare bands' conductivity masses, averaged over each edge's carriers at 300 K", "program": "The DFT code and BoltzTraP2 26.3.1"}, "notes": ["A carrier's mass is the harmonic mean over directions.", "The distance to the next band is the least at one k-point, among the states within 0.1 eV of the edge.", "Spin–orbit coupling on its heavy atoms can change the masses markedly.", "The moments are held in their order, which a real crystal may have lost at 300 K. Another order, even of nearly the same energy, can halve or double a heavy mass.", "Values are capped at 50 mₑ. A heavier mass is only rough, and the interpolation's noise can make it far too light.", "These masses can depend strongly on the U, and with the same U two codes differed by a quarter in one of our tests. Real carriers in such a crystal may hop as small polarons, which are left out.", "The remaining notes are on the crystal's structure and ground state.", "In our tests on oxides of divalent Mn or Ni, the gap in r²SCAN with a U was mostly too narrow, by up to 1.8 eV.", "r²SCAN+U can choose the wrong magnetic order, or give one to a crystal that really has none."], "caution": "Some of these results are doubtful; see the notes after them.", "values": {"electron_mass_mₑ": 2.9, "electron_masses_by_direction_mₑ": {"at 5° from the normal to the bc plane": 1.6, "at 5° from c": 3.5, "along b": 8.1}, "electron_density_of_states_mass_mₑ": 3.1, "effective_density_of_conduction_states_at_300_K_per_cm3": 1.3e+20, "distance_to_the_next_conduction_band_of_its_spin_eV": 0.07, "hole_mass_mₑ": 11, "hole_masses_by_direction_mₑ": {"along b": 5.3, "along a": 11, "normal to the ab plane": "over 50"}, "hole_density_of_states_mass_mₑ": 16, "effective_density_of_valence_states_at_300_K_per_cm3": 1.5e+21, "distance_to_the_next_valence_band_of_its_spin_eV": 0.0}, "structure": {"cell": {"a": 6.615, "b": 9.021, "c": 5.372, "beta": 100.66}, "sites": [["Mn", "4g", 0, 0.3095, 0], ["Ta", "4i", 0.256, 0, 0.391], ["O", "2c", 0, 0, 0.5], ["O", "4i", 0.4368, 0, 0.7174], ["O", "8j", 0.2263, 0.1715, 0.2019]], "relaxed_in": "r²SCAN+U (U = 1.7 eV on Mn)", "starting_structure": "a calculated one from the Alexandria database"}, "ground_state": {"method": "r²SCAN+U", "program": "dft", "energy_above_hull_meV_per_atom": 65, "magnetic_order": "antiferromagnetic"}, "notes_on_the_results": {"notes": ["Holes: 5.34 mₑ along b, 11.2 along a and 220 normal to the ab plane, with a harmonic mean of 10.7. Their density-of-states mass, with all bands and valleys, is 15.6 mₑ. At the edge's own wavevector, the next band of its spin lies 0.26 eV lower. Among the states within 0.1 eV of the edge, that vertical distance falls to zero.", "The magnetic cell is twice as large as the crystal's primitive cell. That folds the bands, so the next band can be the same one, brought from another wavevector.", "The remaining notes are on the crystal's structure and ground state.", "Learned potentials relaxed some other structures of this formula and put them higher, and DFT didn't calculate them, so one may still be lower."], "on_the_method": {"known_error": "We have no test on magnets or on bands as narrow as its holes', whose masses depend strongly on the functional and the U, and whose real carriers often hop as small polarons."}}, "run_times": {"this_property": ["r²SCAN+U single point with band energies, 5 runs (22 atoms, 144 k-points, spin-polarised): from 23 s (bands at 55 k-points) to 92 s (bands at 320 k-points) on 16 vCPUs (AMD EPYC), summing to 4.8 min.", "BoltzTraP2, band interpolation and Boltzmann transport (22 atoms, 14 bands, 431 irreducible k-points): 7 s on 4 vCPUs (Intel Xeon).", "Together these used 78 vCPU-minutes."]}}